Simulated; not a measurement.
{"formula": "CsYMnBr6", "space_group": "P312", "property": "relaxed structure and formation energy", "method": {"name": "r²SCAN+U+rVV10 (U = 1.7 eV on Mn)", "program": "dft", "known_error": "On oxides and halides with a U in our tests, it missed measured formation enthalpies by 0.03 eV per atom and volumes by 2% on average. Its competing phases and elements may have used any of our builds. Put on one zero, their energies agreed within 0.13 meV per atom in nine of ten, but about one magnetic run in fifty ended in another state."}, "notes": ["A learned potential took the relaxation's first steps, and DFT finished it. No distortion of lower symmetry was looked for, except any that an order of spins or orbitals brings, so the crystal may be unstable against one.", "The hull is built from a list of measured and predicted phases of these elements, in the same method. Most of those were relaxed by a learned potential and then loosely by DFT, which in a few left the potential's cell as it was.", "The energies of the metals with a U, and of O₂, F₂ and Cl₂, each have a shift that is fitted to measured formation enthalpies.", "Our list of phases has no other structure of this formula, so none was compared.", "In our tests on five chlorides and bromides, the gap in r²SCAN with a U was up to 1.5 eV too narrow.", "r²SCAN+U+rVV10 can choose the wrong magnetic order, or give one to a crystal that really has none."], "caution": "Some of these results are doubtful; see the notes after them.", "structure": {"cell": {"a": 7.061, "c": 8.051}, "sites": [["Cs", "1a", 0, 0, 0], ["Y", "1d", "1/3", "2/3", 0.5], ["Mn", "1f", "2/3", "1/3", 0.5], ["Br", "6l", 0.3731, 0.0101, 0.3029]], "relaxed_in": "r²SCAN+U+rVV10 (U = 1.7 eV on Mn)", "before_relaxation": {"source": "a calculated one from the Alexandria database", "space_group": "P312", "cell": {"a": 7.207, "c": 8.155}, "sites": [["Cs", "1a", 0, 0, 0], ["Y", "1d", "1/3", "2/3", 0.5], ["Mn", "1f", "2/3", "1/3", 0.5], ["Br", "6l", 0.3832, 0.0109, 0.3041]]}}, "values": {"formation_energy_eV_per_atom": -1.823, "energy_above_hull_meV_per_atom": 43, "band_gap_eV": 4.06, "gap_is_direct": true, "least_direct_gap_eV": 4.06, "density_g_per_cm3": 3.61, "volume_Å3_per_atom": 38.62, "magnetic_order": "ferromagnetic", "kind_of_order_is_decided_in_this_method": false, "net_moment_μB_per_formula_unit": 5.0, "dimensions_of_bonding": 3, "is_polar": false, "nearest_neighbours_Å": {"Mn–Br": 2.7, "Y–Br": 2.79, "Cs–Br": 3.56}, "neighbours": {"Cs": "6 Br at 3.56 Å [CsBr₆ octahedron, angles 78 to 103°]", "Y": "6 Br at 2.79 Å [YBr₆ octahedron, angles 82 to 97°]", "Mn": "6 Br at 2.70 Å [MnBr₆ octahedron, angles 86 to 97°]", "Br": "1 Mn at 2.70 Å, 1 Y at 2.79 Å and 1 Cs at 3.56 Å"}, "lowest_mixture_of_other_formulas": [{"formula": "CsY2Br7", "space_group": "Pnma", "share_of_atoms": 0.556, "formation_energy_eV_per_atom": -2.16, "structure_is_by_analogy": true}, {"formula": "CsMnBr3", "space_group": "P6_3/mmc", "share_of_atoms": 0.278, "formation_energy_eV_per_atom": -1.643, "structure_is_from": "the Materials Project"}, {"formula": "MnBr2", "space_group": "P-3m1", "share_of_atoms": 0.167, "formation_energy_eV_per_atom": -1.259, "structure_is_from": "the Materials Project"}], "energy_above_that_mixture_meV_per_atom": 43}, "notes_on_the_results": {"notes": ["Another state ties with parallel spins, which are shown by convention.", "Through its 6 Br, Y shares edges with 3 Mn. Through its 6 Br, Mn shares edges with 3 Y. That count leaves out Cs.", "The formation energy is relative to bcc Cs, hcp Y (ferromagnetic in r²SCAN+rVV10, unlike the real metal; the moments lower that metal by about 40 meV per Y atom), Mn's fitted energy and solid Br₂.", "The magnetic order is undecided, since the lowest states are too close to rank with confidence. The spins lie 7.1 Å or more apart and hardly couple, so they would be paramagnetic at all but the lowest temperatures.", "The gap depends on the order: in r²SCAN+U+rVV10 and on the same k-points, another state, with opposed spins and no net moment, has a gap that is 0.13 eV wider.", "Occupations of the d shells' natural orbitals, out of 1 for each spin, with U = 1.7 eV on Mn: Mn, majority 1.00 × 5 and minority 0.10 × 2, 0.02 × 3.", "The band gap is direct, at a point near k = (0, 0, 0.03). Both edges of the gap belong to the majority spin. Here k is in the reciprocal axes of the conventional cell."]}, "run_times": {"relaxation_and_ground_state": ["The learned potential PET-OMat, first guess at the structure, which DFT may not use (9 atoms): 10 s on 4 vCPUs (AMD EPYC).", "r²SCAN+U+rVV10 single point, 6 runs (spin-polarised): from 8 s (9 atoms, 3×3×3 k-mesh, light settings) to 37 s (18 atoms, 12 k-points, light settings) on 4 vCPUs, summing to 1.9 min.", "r²SCAN+U+rVV10 relaxation, 4 runs (spin-polarised): from 18 s (9 atoms, 192 k-points, 2 steps) to 47 s (18 atoms, 96 k-points, 2 steps) on 16 vCPUs (Intel Xeon), summing to 1.8 min.", "r²SCAN+U+rVV10 single point with band energies, 3 runs (9 atoms, 192 k-points, spin-polarised): from 23 s (bands at 6 k-points) to 34 s (bands at 40 k-points) on 16 vCPUs (Intel Xeon), summing to 85 s.", "Together these used 60 vCPU-minutes."]}}